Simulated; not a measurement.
{"formula": "Ba3MgO", "space_group": "Pm-3m", "property": "magnetic ground state among collinear orders", "method": {"name": "r²SCAN+rVV10", "program": "dft", "known_error": "On metals with no moment on V to Ni or in an f shell in our tests, it told rightly whether a magnet has a net moment or is an antiferromagnet in 4 of 7, gave moments to 7 of 18 that have no magnetic order, and made weak magnets' moments several times too large. Its competing phases and elements may have used one too. Put on one zero, their energies agreed within 0.13 meV per atom in nine of ten, but about one magnetic run in fifty ended in another state."}, "notes": ["The moments are spins alone, and a site's is that within a sphere whose radius is about 0.4 of its atom's shortest bond."], "caution": "Some of these results are doubtful; see the notes after them.", "values": {"magnetic_order": "antiferromagnetic", "kind_of_order_is_decided_in_this_method": true, "net_moment_μB_per_formula_unit": 0.0, "site_moments_μB": {"Ba": [0.04, -0.04, 0.0], "Mg": [0.28, -0.28]}, "list_of_orders": [{"order": "the ground state's order (spins opposed in 1/3 of the Mg–Mg pairs at 5.56 Å)", "energy_meV_per_magnetic_atom": -22}, {"order": "no moments", "energy_meV_per_magnetic_atom": 0}]}, "structure": {"cell": {"a": 5.569}, "sites": [["Ba", "3c", 0, 0.5, 0.5], ["Mg", "1a", 0, 0, 0], ["O", "1b", 0.5, 0.5, 0.5]], "relaxed_in": "r²SCAN+rVV10", "starting_structure": "a calculated one from the Alexandria database"}, "ground_state": {"method": "r²SCAN+rVV10", "program": "dft", "energy_above_hull_meV_per_atom": 51}, "notes_on_the_results": {"notes": ["By their coarse meshes of k-points, the list's energies can be several meV off.", "Spins are opposed in 1/3 of the Mg–Mg pairs at 5.57 Å and in 2/3 at 7.88 Å. The spins form alternating (100) layers, 5.6 Å apart. Only some starts reach its moments, and DFT often gives such a metal moments that the real one lacks, so this one's may not be real.", "This is the lowest state found from five collinear starts. The list's distances and energies, per Mg, are from rougher runs with fewer k-points, on the structure relaxed from parallel spins. With the two compared states relaxed and with the full k-points, this state lies 19.6 meV per Mg below the state without moments.", "In its magnetic order, a distortion strains the crystal by up to 1.4%, which is averaged out in the structure that is given."]}}